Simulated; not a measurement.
{"formula": "BaBe2AsP", "space_group": "I4mm", "property": "relaxed structure and formation energy", "method": {"name": "r²SCAN", "program": "dft", "known_error": "On compounds other than oxides and halides in our tests, it missed measured formation enthalpies by 0.06 eV per atom and volumes by 1.6% on average. Its competing phases and elements may have used any of our builds. Put on one zero, their energies agreed within 0.13 meV per atom in nine of ten, but about one magnetic run in fifty ended in another state."}, "notes": ["A learned potential took the relaxation's first steps, and DFT finished it. No distortion of lower symmetry was looked for, except any that an order of spins or orbitals brings, so the crystal may be unstable against one.", "The hull is built from a list of measured and predicted phases of these elements, in the same method. Most of those were relaxed by a learned potential and then loosely by DFT, which in a few left the potential's cell as it was.", "Our list of phases has no other structure of this formula, so none was compared."], "caution": "Some of these results are doubtful; see the notes after them.", "structure": {"cell": {"a": 3.808, "c": 13.058}, "sites": [["Ba", "2a", 0, 0, 0], ["Be", "4b", 0, 0.5, 0.2433], ["As", "2a", 0, 0, 0.3448], ["P", "2a", 0, 0, 0.6496]], "relaxed_in": "r²SCAN", "before_relaxation": {"source": "a calculated one from the Open Quantum Materials Database", "space_group": "I4mm", "cell": {"a": 3.821, "c": 13.084}, "sites": [["Ba", "2a", 0, 0, 0], ["Be", "4b", 0, 0.5, 0.2423], ["As", "2a", 0, 0, 0.3443], ["P", "2a", 0, 0, 0.6492]]}}, "values": {"formation_energy_eV_per_atom": -0.815, "energy_above_hull_meV_per_atom": 4, "cohesive_energy_eV_per_atom": 3.99, "band_gap_eV": 0.39, "gap_is_direct": false, "least_direct_gap_eV": 0.51, "density_g_per_cm3": 4.58, "volume_Å3_per_atom": 18.93, "magnetic_order": "none", "dimensions_of_bonding": 3, "is_polar": true, "nearest_neighbours_Å": {"Be–P": 2.26, "Be–As": 2.32, "Ba–P": 3.33}, "neighbours": {"Ba": "4 P at 3.33 Å and 4 As at 3.37 Å [BaP₄As₄ cube]", "Be": "2 P at 2.26 Å and 2 As at 2.32 Å [BeP₂As₂ tetrahedron, angles 108 to 115°]", "As": "4 Be at 2.32 Å and 4 Ba at 3.37 Å", "P": "4 Be at 2.26 Å and 4 Ba at 3.33 Å"}, "shortest_distances_of_other_pairs_Å": {"Be–Be": 2.69, "Ba–Be": 3.7, "Ba–Ba": 3.81}, "lowest_mixture_of_other_formulas": [{"formula": "BaBe2As2", "space_group": "I4/mmm", "share_of_atoms": 0.5, "formation_energy_eV_per_atom": -0.779, "structure_is_from": "OQMD"}, {"formula": "BaBe2P2", "space_group": "I4/mmm", "share_of_atoms": 0.5, "formation_energy_eV_per_atom": -0.861, "structure_is_by_analogy": true}], "energy_above_that_mixture_meV_per_atom": 4}, "notes_on_the_results": {"notes": ["With a gap as narrow as this crystal's, r²SCAN can put the wrong valley lowest, as it does in Ge.", "Through its 4 As and 4 P, Ba shares faces with 4 Ba, edges with 4 Ba and 8 Be, and corners with 16 Be. Through its 2 As and 2 P, Be shares edges with 4 Ba and 4 Be, and corners with 8 Ba and 4 Be (Be–As/P–Be 110 to 115°).", "The formation energy is relative to bcc Ba, hcp Be, black As (not its usual form) and black P (measured enthalpies usually start from red P or else from white P, which lies higher).", "The relaxed crystal is itself among the listed phases, one from OQMD.", "No moments survive from a start with parallel spins.", "The band gap is indirect, from Γ to the zone-boundary point k = (0, 0, 1). The least direct gap lies at Γ. Here k is in the reciprocal axes of the conventional cell.", "In r²SCAN, a gap as narrow as this crystal's is often half the real one, or less."]}, "run_times": {"relaxation_and_ground_state": ["The learned potential PET-MAD, first guess at the structure, which DFT may not use (5 atoms): 9 s on 4 vCPUs (AMD EPYC).", "r²SCAN single point, 2 runs (5 atoms): 9 s (400 k-points) and 10 s (100 k-points, spin-polarised) on 4 vCPUs (Intel Xeon).", "r²SCAN relaxation (5 atoms, 243 k-points, 5 steps): 11 s on 4 vCPUs (Intel Xeon).", "r²SCAN single point with band energies, 2 runs (5 atoms, 243 k-points): 7 s (bands at 6 k-points) and 17 s (bands at 128 k-points) on 4 vCPUs (Intel Xeon).", "Together these used 4.2 vCPU-minutes."]}}